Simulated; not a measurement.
{"formula": "Rh2SeSCl2", "space_group": "Cm", "property": "one free layer's structure and bands, and the energy to peel it off the crystal", "method": {"name": "r²SCAN+rVV10, with HSE06 for the gap that is marked so", "program": "dft", "known_error": "In our tests its exfoliation energies lay within the wide scatter of measurements for three crystals and 35% under the one measurement for a fourth, the gaps of 11 monolayers were on average a fifth narrower than tunnelling spectra give on a substrate (which itself narrows them), and the ionisation energies of three dichalcogenides were within 0.15 eV of the usual values on a substrate, so that with the narrow gaps their affinities came out 0.4 to 0.6 eV too large, while wide-gap BN's ionisation energy was 1.5 eV too small. Those tests were all without HSE06."}, "notes": ["A layer's two faces differ, and the crystal's layers all point one way, so the free layer's energy includes that of the field across it, which the crystal lacks.", "X lies along the layer's a, and Y along its b.", "The layer is polar, so its ionisation energies and affinities are for its lower face and then its upper one, by the heights in its structure.", "The layer's values leave out spin–orbit coupling.", "The shortest contact between the crystal's layers is Cl–Cl.", "The layer was relaxed with about 14 Å of vacuum between its images, keeping its symmetry, and wasn't tested for distortions or unstable vibrations. Its cell is converged to about 0.3% by its stress, with any steps made between relaxations in fixed cells.", "The space group and the ground state are the bulk crystal's, as are the sizes of the errors in the later notes, though their warnings about the method hold for the layer too."], "caution": "Some of these results are doubtful; see the notes after them.", "structure": {"free_layer": {"layer_group_in_its_standard_setting": "pm11", "cell": {"a": 3.423, "b": 6.269, "gamma": 90.0}, "columns": ["element", "x", "y", "height_Å"], "atoms": [["Rh", 0.5, 0.5762, -0.008], ["Rh", 0.0, 0.0925, 0.047], ["Se", 0.5, 0.2594, 1.342], ["S", 0.0, 0.4083, -1.114], ["Cl", 0.5, 0.9082, -1.4], ["Cl", 0.0, 0.7622, 1.4]], "relaxed_in": "r²SCAN+rVV10"}, "bulk_crystal": {"cell": {"a": 12.501, "b": 3.431, "c": 6.315, "beta": 117.33}, "sites": [["Rh", "2a", 0, 0, 0], ["Rh", "2a", 0.4956, 0, 0.4783], ["Se", "2a", 0.616, 0, 0.2712], ["S", "2a", 0.8963, 0, 0.2208], ["Cl", "2a", 0.1196, 0, 0.7797], ["Cl", "2a", 0.3714, 0, 0.6968]], "relaxed_in": "r²SCAN+rVV10", "starting_structure": "a calculated one from the Open Quantum Materials Database"}}, "values": {"exfoliation_energy_meV_per_Å2": 18.7, "exfoliation_energy_meV_per_atom": 68, "exfoliation_energy_from_a_better_stacking_meV_per_Å2": 19.0, "layer_band_gap_eV": 1.39, "layer_gap_is_direct": true, "layer_valence_top_at": "Y", "layer_conduction_bottom_at": "Y", "layer_band_gap_hse06_eV": 2.42, "layer_ionisation_energy_eV": [6.31, 5.84], "layer_electron_affinity_eV": [4.92, 4.44], "layer_step_in_vacuum_level_eV": 0.47, "layer_magnetic_order": "none", "layer_thickness_between_outermost_nuclei_Å": 2.8, "layer_strain_when_freed_percent": {"least": -0.7, "greatest": -0.3}, "layer_spacing_in_the_crystal_Å": 5.55, "shortest_contact_between_layers_Å": 3.42}, "ground_state": {"method": "r²SCAN+rVV10", "program": "dft", "energy_above_hull_meV_per_atom": 21, "magnetic_order": "none"}, "notes_on_the_results": {"notes": ["By an estimate from runs of rigid layers, the crystal would gain 0.2 meV/Å² by sliding its layers to another stacking.", "Where the edges lie is less sure than the gap, since other valleys may come close.", "In HSE06, by the DFT code, at the same positions and without spin–orbit coupling or a dipole correction, the layer's gap is 2.42 eV, direct or nearly so. The crystal's gap in HSE06 is 1.99 eV.", "The remaining notes are on the crystal's structure and ground state.", "In our tests on compounds of Rh, Ir, Pd, Pt or Au with oxygen or a halogen, so narrow a gap in r²SCAN+rVV10 was typically 45 to 65% narrower than HSE06's, which may itself be too wide."]}, "run_times": {"this_property": ["r²SCAN+rVV10 single point, 11 runs (6 atoms): from 9 s (28 k-points, cell with vacuum) to 15 s (140 k-points) on 4 vCPUs (Intel Xeon), summing to 2.4 min.", "r²SCAN+rVV10 relaxation in a fixed cell, 4 runs (6 atoms, 28 k-points, cell with vacuum): from 15 s (5 steps) to 17 s (4 steps) on 4 vCPUs (Intel Xeon), summing to 65 s.", "r²SCAN+rVV10 single point with band energies (6 atoms, 28 k-points, bands at 66 k-points, cell with vacuum): 10 s on 16 vCPUs (AMD EPYC).", "r²SCAN+rVV10 single point with band energies (6 atoms, 28 k-points, bands at 14 k-points, cell with vacuum): 33 s on 4 vCPUs (Intel Xeon).", "HSE06 single point with band energies (6 atoms, 70 k-points, bands at 3 k-points): 34 s on 32 vCPUs (Intel Xeon).", "HSE06 single point with band energies (6 atoms, 135 k-points, bands at 4 k-points): 14 s on 16 vCPUs (AMD EPYC).", "Together these used 41 vCPU-minutes."]}}